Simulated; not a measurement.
{"formula": "ZnCo4Se8", "space_group": "F-43m", "property": "optical response and colour of a metal", "method": {"name": "r²SCAN", "program": "dft", "known_error": "In our tests on 21 metals, its reflectance near 633 nm missed the measured one by 4 percentage points in the median, but by 19 to 28 in copper, TiN and AuAl₂, and in an earlier test by 38 in VN."}, "notes": ["The spectrum is that of independent particles, without local fields or spin–orbit coupling. The free electrons' damping isn't calculated, but taken as 0.1 eV. The transitions between bands are smeared by 0.1 eV, and their lifetimes, which would smooth peaks and dips, are left out.", "A reflectance is a flat surface's at normal incidence, and the colour is that of its mirror reflection in daylight. They and ε are means over polarisations. The film is free-standing and has that mean ε, and the sunlight is AM1.5G. The sphere is far smaller than the wavelength, and a value for a range is a mean over photon energy.", "The lowest plasmon is taken as the first energy at which ε₁ rises through zero with an ε₂ under 2, or under 5 if that zero is sharp. The strongest peak of energy loss can lie far higher. Over 8 eV ε₁ often grazes zero, so the plasmon can be many eV wide, and another zero could have counted. Its energy hasn't been tested against measurement."], "values": {"unscreened_plasma_energy_of_free_electrons_eV": 2.28, "lowest_plasmon_eV": 20.62, "interband_onset_eV": null, "reflectance_percent": {"450 nm": 37, "550 nm": 41, "633 nm": 42, "650 nm": 41}, "permittivity_at_633_nm": {"ε1": 6.1, "ε2": 14}, "interband_ε2": {"0.5 eV": 26, "0.75 eV": 30, "1 eV": 10, "1.25 eV": 15, "1.5 eV": 16, "2 eV": 14, "3 eV": 9.1, "5 eV": 5.3}, "colour_CIELAB": {"L*": 70, "a*": 1, "b*": 3, "C*": 3}, "sunlight_absorbed_by_an_opaque_piece_percent": 56, "daylight_through_a_10_nm_film_percent": 35, "absorption_of_a_small_sphere_in_water_um2_per_um3": {"400 to 700 nm": 18, "700 to 1350 nm": 6.9}, "mean_interband_ε2_from_800_to_2500_nm": 20}, "structure": {"cell": {"a": 9.989}, "sites": [["Zn", "4a", 0, 0, 0], ["Co", "16e", 0.3779, 0.3779, 0.3779], ["Se", "16e", 0.1386, 0.1386, 0.1386], ["Se", "16e", 0.6131, 0.6131, 0.6131]], "relaxed_in": "r²SCAN", "starting_structure": "a guess, made by putting other elements into a known structure and scaling its cell"}, "ground_state": {"method": "r²SCAN", "program": "dft", "energy_above_hull_meV_per_atom": 49, "magnetic_order": "none"}, "notes_on_the_results": {"notes": ["The mean ε₁ first rises through zero at 0.35 eV, but with an ε₂ of 22 that is too damped to count as a plasmon. The lowest zero that is sharp, or has little loss, is the plasmon at 20.62 eV.", "Up to 8 eV, the mean ε₂ of the transitions between bands has local peaks of 45 at 0.6 eV, 16 at 1.4 eV and 7.3 at 5.3 eV. It is already over 1 at 0.3 eV, the lowest energy that is looked at, so no onset is given. A clear window, in which it stays under 1 just above the plasmon, is looked for only where the plasmon lies under 5 eV.", "Between 0.5 and 5 eV, a small sphere of it in water absorbs with its most prominent peak at 4.92 eV, where its cross-section for each volume is 57 μm² per μm³ and ε is 0.95 + 5.8i. The sphere's plasmon needs ε₁ near −3.5 and a small ε₂."]}, "run_times": {"this_property": ["r²SCAN single point with independent-particle optics (13 atoms, 6×6×6 k-mesh, 198 bands, k·p interpolation between the k-points): 1.9 min on 4 vCPUs (Intel Xeon)."]}}